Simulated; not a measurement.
{"formula": "KNaZnP2O7", "space_group": "P2_1/c", "property": "orbital make-up of the electronic states", "method": {"name": "r²SCAN, with Löwdin's projections of the states", "program": "our DFT code", "known_error": "In our tests on 61 crystals, our DFT code and VASP agreed within 0.05 eV on a centre and 1 point on a share nine times in ten, but another choice of orbitals often changes a share by 10 to 60% of itself, and typically moves a centre by 0.1 eV, or by 0.3 for an early metal's d and 0.7 for a metal's p."}, "notes": ["Our DFT code projects the states on free atoms' orbitals, made orthogonal by Löwdin's method, and our own script averages over energy, so counts and shares are approximate.", "A shell's centre is the mean energy of the middle 80% of its filled states, over all its element's atoms, and its marks are the means around their 10% and 90% points. Its count includes its share of the bonds, so a formally empty shell has one too.", "What a shell has below the lowest energy that is counted, as in the 2s bands of N, O and F, is left out, so its count can be short.", "In our tests against measurement (in arXiv:1505.05245 and arXiv:2007.11150), r²SCAN put the d states of Zn and Cd 1.6 to 3.2 eV too high.", "Energies are from the valence-band top, and states are counted down to −12 eV, or −17 for K 3p and Zn 3d. A shell may have gaps between its marks, so its centre is a mean and needn't be a level. Weight in a distant band can pull a mark far out, and the centre too.", "The shares of the highest filled and the lowest empty state are means over any states that are degenerate with them. Those within 0.3 eV can differ, since a flatter band nearby can outweigh that state.", "The remaining notes are on the crystal's structure and ground state.", "The gap in r²SCAN is typically 20 to 30% too narrow, by our tests."], "caution": "Some of these results are doubtful; see the notes after them.", "structure": {"cell": {"a": 7.431, "b": 7.278, "c": 14.47, "beta": 120.21}, "sites": [["K", "4e", 0.0056, 0.206, 0.1018], ["Na", "4e", 0.486, 0.5247, 0.6125], ["Zn", "4e", 0.4489, 0.0198, 0.6205], ["P", "4e", 0.2254, 0.2137, 0.3993], ["P", "4e", 0.2286, 0.7179, 0.2046], ["O", "4e", 0.0089, 0.7052, 0.2028], ["O", "4e", 0.2122, 0.642, 0.6246], ["O", "4e", 0.2398, 0.0541, 0.4714], ["O", "4e", 0.2636, 0.0986, 0.9487], ["O", "4e", 0.2745, 0.5213, 0.1839], ["O", "4e", 0.3585, 0.1817, 0.3471], ["O", "4e", 0.3815, 0.7366, 0.822]], "relaxed_in": "r²SCAN", "starting_structure": "a calculated one from the Materials Project"}, "values": {"filled_shells": {"K 3p": {"electrons_per_atom": 6.0, "centre_eV": -11.19, "lower_mark_eV": -11.3, "upper_mark_eV": -11.1}, "Zn 3d": {"electrons_per_atom": 9.9, "centre_eV": -3.83, "lower_mark_eV": -5.5, "upper_mark_eV": -1.6}, "P 3p": {"electrons_per_atom": 1.1, "centre_eV": -5.0, "lower_mark_eV": -8.4, "upper_mark_eV": -2.2}, "O 2p": {"electrons_per_atom": 5.1, "centre_eV": -2.71, "lower_mark_eV": -6.4, "upper_mark_eV": -0.5}}, "shares_within_0.3_eV_of_the_valence_band_top_percent": {"O 2p": 92, "Zn 3d": 7, "the rest": 1}, "shares_within_0.3_eV_of_the_conduction_band_bottom_percent": {"O 2p": 5, "the rest": 95}, "shares_of_the_highest_filled_state_percent": {"O 2p": 92, "Zn 3d": 7, "the rest": 1}, "shares_of_the_lowest_empty_state_percent": {"O 2p": 3, "the rest": 97}}, "ground_state": {"method": "r²SCAN", "program": "our DFT code", "energy_above_hull_meV_per_atom": 0, "magnetic_order": "none"}, "notes_on_the_results": {"notes": ["The highest energy at which K 3p holds most of the states is −11.07 eV, and the next band begins 1.15 eV above that.", "The rest of the states lies in shells that aren't named, such as most elements' outer s, or in no orbital, as between the atoms. At the conduction-band bottom it is so large that the named shells are a poor description. Most metals' empty p shells aren't projected on, so their neighbours' counts and shares take in part of that weight."]}, "run_times": {"this_property": ["Our DFT code, r²SCAN single point with density of states (48 atoms, 48 k-points, 320-point k-mesh for the density of states): 2.1 min on 16 vCPUs (AMD EPYC)."]}}